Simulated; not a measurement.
{"formula": "Ba5In4Te4S7", "space_group": "Imm2", "property": "relaxed structure and ground state", "method": {"name": "optB86b-vdW", "program": "VASP 6.6.1", "in_general": "The crystal is relaxed with density functional theory in VASP, a plane-wave PAW code, using optB86b-vdW, a nonlocal van der Waals functional, with spin. DFT starts from a learned potential's guess (PET-MAD or PET-OMat) where that lies near the starting structure, and from the starting structure too where the guess goes far. A few collinear magnetic orders are tried wherever a moment survives, and the relaxation keeps the starting symmetry unless such an order lowers it. All this is at 0 K, for perfectly ordered crystals, without zero-point energy, spin–orbit coupling or a Hubbard U. VASP gives the energies, forces and stresses, and our own optimiser moves the atoms and the cell, with the stress corrected for the finite cutoff.", "caveats": ["Spin–orbit coupling, which is left out, may narrow this gap. In our tests on 257 tellurides, pooled over methods from PBE and r²SCAN to hybrids and G₀W₀, it took 0.2 eV off the gap in the median, and up to 0.6."]}, "structure": {"cell": {"a": 4.388, "b": 39.012, "c": 7.34}, "sites": [["Ba", "2a", 0, 0, 0], ["Ba", "4d", 0, 0.1135, 0.1517], ["Ba", "4d", 0, 0.1844, 0.6512], ["In", "4d", 0, 0.3018, 0.6294], ["In", "4d", 0, 0.4455, 0.0077], ["Te", "4d", 0, 0.0901, 0.6546], ["Te", "4d", 0, 0.2415, 0.0539], ["S", "2b", 0, 0.5, 0.1848], ["S", "4d", 0, 0.3422, 0.8849], ["S", "4d", 0, 0.3481, 0.3968], ["S", "4d", 0, 0.4474, 0.6697]], "relaxed_in": "optB86b-vdW", "starting_structure": "a measured one from the Crystallography Open Database", "before_relaxation": {"space_group": "Imm2", "cell": {"a": 4.376, "b": 39.11, "c": 7.345}, "sites": [["Ba", "2a", 0, 0, 0], ["Ba", "4d", 0, 0.1141, 0.1521], ["Ba", "4d", 0, 0.1851, 0.652], ["In", "4d", 0, 0.3017, 0.6329], ["In", "4d", 0, 0.4457, 0.0138], ["Te", "4d", 0, 0.0891, 0.6554], ["Te", "4d", 0, 0.2405, 0.0737], ["S", "2b", 0, 0.5, 0.1836], ["S", "4d", 0, 0.3414, 0.8857], ["S", "4d", 0, 0.3464, 0.3995], ["S", "4d", 0, 0.4477, 0.6741]]}}, "values": {"volume_Å3_per_atom": 31.41, "density_g_per_cm3": 4.97, "formation_energy_eV_per_atom": -1.377, "band_gap_eV": 1.19, "least_direct_gap_eV": 1.19, "magnetic_order": "none"}, "measured": ["Measured at an unlisted temperature: a = 4.376 Å, b = 39.110 Å and c = 7.345 Å (Tan et al., Dalton Transactions, 2015; COD 7034476). The relaxed volume is 0.1% smaller. In the measured cell, the relaxed fractional coordinates put every atom within 0.13 Å of its measured place."], "notes_on_the_results": {"notes": ["Relaxed Ba₅In₄Te₄S₇: space group Imm2, 20 atoms in the primitive cell, 31.41 Å³ per atom, 4.97 g/cm³", "Neighbours: Ba1 has 6 S (2 at 3.19 and 4 at 3.25 Å) and 2 Te at 4.33 Å. Ba2 has 6 S (2 at 3.24, 2 at 3.25 and 2 at 3.28 Å) and 2 Te at 3.76 and 3.80 Å. Ba3 has 4 S (2 at 3.11 and 2 at 3.12 Å) and 4 Te (1 at 3.68 and 3 at 3.70 Å). In1 has 2 S at 2.45 and 2.49 Å (93° apart) and 2 Te at 2.82 Å [InS₂Te₂, with angles of 93, 102, 107 and 122°]. In2 has 2 S at 2.48 and 2.49 Å (120° apart) and 2 Te at 2.81 Å [InS₂Te₂ tetrahedron, angles 103 to 120°]. Te1 has 2 In at 2.81 Å (103° apart) and 4 Ba (3 at 3.68 to 3.80 and 1 at 4.33 Å). Te2 has 2 In at 2.82 Å (102° apart) and 3 Ba at 3.70 Å. S1 has 2 In at 2.49 Å (117° apart) and 2 Ba at 3.19 Å. S2, S3 and S4 have 1 In at 2.45 to 2.49 Å and 4 Ba at 3.11 to 3.28 Å. The shortest Ba–In distance is 3.97 Å.", "Formation energy: −1.377 eV per atom, from bcc Ba (space group Im-3m), tetragonal In (space group I4/mmm), trigonal Te (space group P3_121) and orthorhombic S₈ (space group Fddd).", "Magnetism: no moments survive from a start with parallel spins.", "Band gap (optB86b-vdW): 1.19 eV, direct, at Γ. The valence bands are as high at the zone-boundary point k = (0, 1, 0), to within 0.01 eV. Spin–orbit coupling, which is left out, may narrow this gap. In our tests on 257 tellurides, pooled over methods from PBE and r²SCAN to hybrids and G₀W₀, it took 0.2 eV off the gap in the median, and up to 0.6. Here k is in the reciprocal axes of the conventional cell."]}, "run_times": {"this_calculation": ["VASP, optB86b-vdW single point, 2 runs (20 atoms): 1.9 min (15 k-points, spin-polarised, light settings) and 3.1 min (48 k-points) on 32 vCPUs (AMD EPYC).", "The learned potential PET-OMat, finite-difference Hessian to precondition DFT's relaxation (20 atoms): 9 s on 4 vCPUs (AMD EPYC).", "VASP, optB86b-vdW relaxation (20 atoms, 15 k-points, 4 steps): 6.0 min on 32 vCPUs (AMD EPYC).", "VASP, optB86b-vdW single point with band energies (20 atoms, 36 k-points, bands at 46 k-points): 6.4 min on 32 vCPUs (AMD EPYC).", "Together these used 9.3 vCPU-hours."]}}